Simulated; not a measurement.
{"title": "B in place of In, by its depth in InN(10-10)", "sort": "surface segregation", "process": "epitaxy on InN from the vapour, or its doping, pretreatment or contamination", "equation": "B (deep) + In (shallow) → B (shallow) + In (deep)", "surface": "InN(10-10): the unreconstructed m-plane. It is clean.", "series": [{"series": "surface segregation, as the crystal changes (dopant: B; its sublattice: cation sites; face: (10-10); cover: none)", "what_changes": "the crystal", "here": "InN"}, {"series": "surface segregation, as the dopant changes (its sublattice: cation sites; crystal: InN; face: (10-10); cover: none)", "what_changes": "the dopant", "here": "B"}, {"series": "surface segregation, as the face changes (dopant: B; its sublattice: cation sites; crystal: InN; cover: none)", "what_changes": "the face", "here": "(10-10)"}], "method": {"slab": "The slab has 10 atomic layers, and was built at the bulk's r²SCAN+rVV10 lattice constants. Its lowest two layers are held, as is the underside's ending of H. The top's reconstruction and cover were chosen, and weren't tested against others. The dopant was relaxed from the lattice's sites. No other form, such as an interstitial, was searched for. For this record DFT relaxed all but the 48 held atoms of the slab's 176 (In₇₉BN₈₀H₁₆), in a periodic cell of 14.15 by 11.41 Å at 90° (1.61 nm²) that is 27.5 Å high.", "dft": "Plane-wave PAW DFT in our DFT code, with a cutoff of 510 eV (around which the plane waves fade out), a 2×2 mesh of k-points shifted from Γ by 0.5 and 0.5 of a step, Gaussian smearing of 0.02 eV and a dipole correction. Structures were converged on r²SCAN+rVV10's own forces, to 0.03 eV/Å unless a doubt says otherwise, by our optimiser, in which a learned potential only chooses the next point. Each energy is then a single point with a search for lower electronic states, magnetic ones included. The values in HSE06-D3(BJ), rev-vdW-DF2 and RPBE are such single points on r²SCAN+rVV10's structures, and not those methods' own minima or saddles. RPBE has no dispersion term, so can put a state that dispersion binds, as it does a large adsorbed molecule, far too high.", "search": "Each slab was relaxed by DFT from the built lattice, with no search for rebuilt forms, so a lower form may exist."}, "known_errors": ["This sort of step missed our check against measurements. Against 6 measured segregation enthalpies on Si(001) and Ge(001), r²SCAN+rVV10 was off by 0.29 eV on average (53% of their mean size), and too low in 4. On the same structures the error was 0.30 eV (53%) in HSE06-D3(BJ), 0.26 eV (47%) in rev-vdW-DF2, 0.28 eV (51%) in RPBE. Of 9 differences over 0.3 eV between those cases, r²SCAN+rVV10 had the right sign in 8, and was off by 0.39 eV (72%) on average. The references are all one laboratory's, from growth that may not have reached equilibrium, and no compound was checked.", "On our structures, mostly of non-metals, VASP's single points repeated 133 of r²SCAN+rVV10's barriers to 0.008 eV on average (1% of their mean size), and 159 reaction energies to 0.012 eV (1%). A finer k-mesh moved such values by under 0.01 eV on average (under 1%), and by 0.17 eV at most.", "Segregation energies can depend more on the k-mesh than that average, where the dopant gives a carrier. A dopant can also give its carrier to the surface's own states, and its energy then needn't have levelled off by the deep reference's layer.", "Energies are electronic ones, extrapolated to no smearing, with no zero-point, thermal or entropy terms and no spin–orbit coupling. They hold for this slab and coverage, and the slab's size wasn't varied for this case."], "values": [{"quantity": "segregation energy to the top atomic layer", "definition": "The neutral slab's energy with the B atom there, less that with it in the sixth atomic layer, so it's negative where the shallower site is favoured. There is one B atom to 161 Å² of the face, so neither state is the dilute bulk's.", "eV": {"r²SCAN+rVV10": -2.55, "HSE06-D3(BJ)": -2.64, "rev-vdW-DF2": -2.33, "RPBE": -2.52}, "agreement": "The slab's 3 methods with dispersion agree on the sign, and span 0.31 eV, or 12% of r²SCAN+rVV10's value. RPBE, without dispersion, has the same sign as r²SCAN+rVV10."}, {"quantity": "segregation energy to the second atomic layer", "definition": "As for the value before, at this site.", "eV": {"r²SCAN+rVV10": -1.01, "HSE06-D3(BJ)": -1.05, "rev-vdW-DF2": -0.98, "RPBE": -1.01}, "agreement": "The slab's 3 methods with dispersion agree on the sign, and span 0.07 eV, or 7% of r²SCAN+rVV10's value. RPBE, without dispersion, has the same sign as r²SCAN+rVV10."}, {"quantity": "segregation energy to the third atomic layer", "definition": "As for the value before, at this site.", "eV": {"r²SCAN+rVV10": -0.21, "HSE06-D3(BJ)": -0.24, "rev-vdW-DF2": -0.19, "RPBE": -0.25}, "agreement": "The slab's 3 methods with dispersion agree on the sign, and span 0.05 eV, or 24% of r²SCAN+rVV10's value. RPBE, without dispersion, has the same sign as r²SCAN+rVV10."}, {"quantity": "segregation energy to the fourth atomic layer", "definition": "As for the value before, at this site.", "eV": {"r²SCAN+rVV10": -0.17, "HSE06-D3(BJ)": -0.18, "rev-vdW-DF2": -0.15, "RPBE": -0.13}, "agreement": "The slab's 3 methods with dispersion agree on the sign, and span 0.03 eV, or 18% of r²SCAN+rVV10's value. RPBE, without dispersion, has the same sign as r²SCAN+rVV10."}], "states": {"about": "All of these are r²SCAN+rVV10's, unless a key names another method. An atom's number is its place in the cell, and a bonded neighbour is any atom within about 1.3 times the sum of the covalent radii, which at a saddle can be a mere contact. A slab's gap and edges are those of the whole thin slab at its k-points, surface states and underside included, so they aren't the material's own. Those points omit Γ, so they can overstate even the slab's gap, and serve only to compare states. The dipole is the whole cell's, and is positive where its positive end is on top.", "each": [{"state": "B in the top atomic layer", "formula": "In₇₉BN₈₀H₁₆", "forms_relaxed_by_dft": 1, "bonded_neighbours_Å": {"B2": "N6 1.41, N23 1.57, N22 1.57"}, "bader_charges_e": {"B2": 2.21}, "gap_eV": {"r²SCAN+rVV10": 1.09, "HSE06-D3(BJ)": 1.69}, "band_edges_from_the_vacuum_eV": {"r²SCAN+rVV10": {"highest_filled": -5.44, "lowest_empty": -4.34}, "HSE06-D3(BJ)": {"highest_filled": -5.77, "lowest_empty": -4.08}}, "dipole_e_Å": 0.52, "positions_Å": "B2 5.31 2.99 20.18; N6 5.31 4.39 20.41; N22 3.96 2.23 19.91; N23 6.65 2.23 19.91"}, {"state": "B in the second atomic layer", "formula": "In₇₉BN₈₀H₁₆", "forms_relaxed_by_dft": 1, "bonded_neighbours_Å": {"B18": "N14 1.58, N13 1.58, N22 1.71, N46 1.71"}, "bader_charges_e": {"B18": 2.21}, "gap_eV": {"r²SCAN+rVV10": 0.9, "HSE06-D3(BJ)": 1.53}, "band_edges_from_the_vacuum_eV": {"r²SCAN+rVV10": {"highest_filled": -5.03, "lowest_empty": -4.13}, "HSE06-D3(BJ)": {"highest_filled": -5.37, "lowest_empty": -3.84}}, "dipole_e_Å": 0.69, "positions_Å": "N13 2.18 -0.51 20.38; N14 4.89 -0.51 20.38; B18 3.54 -0.06 19.71; N22 3.54 1.64 19.72; N46 3.54 -0.59 18.08"}, {"state": "B in the third atomic layer", "formula": "In₇₉BN₈₀H₁₆", "forms_relaxed_by_dft": 1, "bonded_neighbours_Å": {"B34": "N38 1.64, N53 1.67, N54 1.68, N22 1.68"}, "bader_charges_e": {"B34": 2.17}, "gap_eV": {"r²SCAN+rVV10": 1.09, "HSE06-D3(BJ)": 1.68}, "band_edges_from_the_vacuum_eV": {"r²SCAN+rVV10": {"highest_filled": -5.48, "lowest_empty": -4.39}, "HSE06-D3(BJ)": {"highest_filled": -5.81, "lowest_empty": -4.12}}, "dipole_e_Å": 0.46, "positions_Å": "N22 3.54 2.21 19.28; B34 3.54 2.85 17.73; N38 3.54 4.50 17.80; N53 2.15 2.28 16.98; N54 4.93 2.28 16.98"}, {"state": "B in the fourth atomic layer", "formula": "In₇₉BN₈₀H₁₆", "forms_relaxed_by_dft": 1, "bonded_neighbours_Å": {"B50": "N47 1.65, N46 1.65, N78 1.67, N54 1.70"}, "bader_charges_e": {"B50": 2.18}, "gap_eV": {"r²SCAN+rVV10": 1.11, "HSE06-D3(BJ)": 1.71}, "band_edges_from_the_vacuum_eV": {"r²SCAN+rVV10": {"highest_filled": -5.35, "lowest_empty": -4.23}, "HSE06-D3(BJ)": {"highest_filled": -5.66, "lowest_empty": -3.95}}, "dipole_e_Å": 0.59, "positions_Å": "N46 3.94 -0.55 17.56; N47 6.67 -0.55 17.56; B50 5.31 -0.04 16.78; N54 5.31 1.66 16.77; N78 5.31 -0.58 15.19"}, {"state": "B in the sixth atomic layer", "formula": "In₇₉BN₈₀H₁₆", "forms_relaxed_by_dft": 1, "bonded_neighbours_Å": {"B82": "N78 1.67, N110 1.68, N77 1.68, N86 1.68"}, "bader_charges_e": {"B82": 2.17}, "gap_eV": {"r²SCAN+rVV10": 1.12, "HSE06-D3(BJ)": 1.71}, "band_edges_from_the_vacuum_eV": {"r²SCAN+rVV10": {"highest_filled": -5.4, "lowest_empty": -4.28}, "HSE06-D3(BJ)": {"highest_filled": -5.72, "lowest_empty": -4.01}}, "dipole_e_Å": 0.55, "positions_Å": "N77 2.17 -0.57 14.50; N78 4.91 -0.57 14.50; B82 3.54 -0.02 13.71; N86 3.54 1.66 13.72; N110 3.54 -0.57 12.12"}]}, "run_times": ["r²SCAN+rVV10 relaxation in our DFT code, with the learned potential PET-MAD choosing the steps, 5 runs (176 atoms): 363 to 834 s each on 16 vCPUs (AMD EPYC, Intel Xeon).", "r²SCAN+rVV10 single point in our DFT code, with a search for lower electronic states, 5 runs (176 atoms): 435 to 669 s each on 16 vCPUs (AMD EPYC, AMD EPYC 9755, Intel Xeon).", "rev-vdW-DF2 single point in our DFT code, with a search for lower electronic states, 5 runs (176 atoms): 281 to 950 s each on 16 vCPUs (AMD EPYC, Intel Xeon).", "RPBE single point in our DFT code, with a search for lower electronic states, 5 runs (176 atoms): 199 to 604 s each on 16 vCPUs (AMD EPYC, Intel Xeon).", "HSE06-D3(BJ) single point in our DFT code, with a search for lower electronic states, 5 runs (176 atoms): 38 to 40 s each on one H100."]}